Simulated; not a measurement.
{"series": "A vacancy of N, in a stack of amorphous HfO₂ between TiN(001) electrodes, by its depth", "what_changes": "its depth", "about": "These values are gathered from the members' own records, and the series may have further members that aren't given here. A pair of members is compared in the methods that have both. The methods disagree on it if two put it in opposite orders, each by more than any stated margin, and it's otherwise too close to tell if one is within that margin. Signs are counted likewise. A percentage is null where the mean size is within the margin. Agreement between methods doesn't show that they're right.", "quantities": [{"quantity": "the formation energy at the electrode's Fermi level, with atoms from their elements, in eV", "methods_and_checks": ["Plane-wave PAW DFT, with waves that fade out about a cutoff of 510 eV and end at 561, a shifted 2×2×1 k-mesh and 0.2 eV of Gaussian smearing, extrapolated to none. The meta-GGA r²SCAN relaxed all the atoms, and so did the screened hybrid HSE06 for a defect that was put over 3.5 Å into the oxide. The other values, with the meta-GGA LAK's and the GGA PBEsol's, are single points on r²SCAN's structures. Each functional's last run had a search for lower electronic states, and a free spin unless a note says otherwise. A hybrid gives the oxide the widest gap of these, and is the least suited to the metal. Against 10 measured barriers for electrons, in stacks with stoichiometric interfaces, HSE06 was 1.34 eV off on average (42% of their size), mostly too low. That failed our check, as it did no better between like cases than predicting no change. Against 8 measured barriers for electrons, in stacks with oxidised interfaces, HSE06 was 0.80 eV off on average (25% of their size), mostly too low. That failed our check, as it did no better between like cases than predicting no change. A defect's shift of the barrier had the measured sign in 9 of 9 cases in HSE06, as a median over sites, though 7 of those medians were under 0.1 eV. No formation energy or size of a shift was checked. The members also differ in their sites' own bonding. The cell is neutral, so any charge on the defect comes from the electrodes, whose Fermi level sets it. Every value is for this cell's 8.6 × 10¹³ defects per cm², with no correction to a lone defect. Inside the oxide that density favours smaller charges, lowers a positive defect's levels and raises a negative one's. No value has vibrations or temperature. "], "members": [{"member": "4.2 Å inside the electrode from interface 1, where N60 had six Ti", "HSE06": 2.48, "LAK": 2.79, "r²SCAN": 2.94, "PBEsol": 2.71}, {"member": "in the electrode's outer plane at interface 1, where N113 had five Ti", "HSE06": 2.46, "LAK": 2.84, "r²SCAN": 2.85, "PBEsol": 2.56}], "agreement": {"margin": 0.05, "all methods": {"on_each_member's_sign": {"agree": 2, "disagree": 0}, "on_each_pair's_order": {"agree": 0, "disagree": 0, "too_close_to_tell": 1}}, "LAK against HSE06": {"on_each_member's_sign": {"agree": 2, "disagree": 0}, "on_each_pair's_order": {"agree": 0, "disagree": 0, "too_close_to_tell": 1}, "mean_difference": 0.345, "mean_absolute_difference_as_percent_of_the_mean_size": 14.0, "mean_absolute_difference_in_changes_between_members_as_percent_of_their_mean_size": null}, "r²SCAN against HSE06": {"on_each_member's_sign": {"agree": 2, "disagree": 0}, "on_each_pair's_order": {"agree": 0, "disagree": 0, "too_close_to_tell": 1}, "mean_difference": 0.425, "mean_absolute_difference_as_percent_of_the_mean_size": 17.2, "mean_absolute_difference_in_changes_between_members_as_percent_of_their_mean_size": null}, "PBEsol against HSE06": {"on_each_member's_sign": {"agree": 2, "disagree": 0}, "on_each_pair's_order": {"agree": 0, "disagree": 0, "too_close_to_tell": 1}, "mean_difference": 0.165, "mean_absolute_difference_as_percent_of_the_mean_size": 6.7, "mean_absolute_difference_in_changes_between_members_as_percent_of_their_mean_size": null}}}, {"quantity": "the shift of the electron barrier at the nearer interface, in eV", "methods_and_checks": ["Plane-wave PAW DFT, with waves that fade out about a cutoff of 510 eV and end at 561, a shifted 2×2×1 k-mesh and 0.2 eV of Gaussian smearing, extrapolated to none. The meta-GGA r²SCAN relaxed all the atoms, and so did the screened hybrid HSE06 for a defect that was put over 3.5 Å into the oxide. The other values, with the meta-GGA LAK's and the GGA PBEsol's, are single points on r²SCAN's structures. Each functional's last run had a search for lower electronic states, and a free spin unless a note says otherwise. A hybrid gives the oxide the widest gap of these, and is the least suited to the metal. Against 10 measured barriers for electrons, in stacks with stoichiometric interfaces, HSE06 was 1.34 eV off on average (42% of their size), mostly too low. That failed our check, as it did no better between like cases than predicting no change. Against 8 measured barriers for electrons, in stacks with oxidised interfaces, HSE06 was 0.80 eV off on average (25% of their size), mostly too low. That failed our check, as it did no better between like cases than predicting no change. A defect's shift of the barrier had the measured sign in 9 of 9 cases in HSE06, as a median over sites, though 7 of those medians were under 0.1 eV. No formation energy or size of a shift was checked. The members also differ in their sites' own bonding. The cell is neutral, so any charge on the defect comes from the electrodes, whose Fermi level sets it. Every value is for this cell's 8.6 × 10¹³ defects per cm², with no correction to a lone defect. Inside the oxide that density favours smaller charges, lowers a positive defect's levels and raises a negative one's. No value has vibrations or temperature. "], "members": [{"member": "4.2 Å inside the electrode from interface 1, where N60 had six Ti", "HSE06": 0.01, "LAK": 0.01, "r²SCAN": 0.01, "PBEsol": 0.0}, {"member": "in the electrode's outer plane at interface 1, where N113 had five Ti", "HSE06": -0.06, "LAK": -0.05, "r²SCAN": -0.05, "PBEsol": -0.05}], "agreement": {"margin": 0.02, "all methods": {"on_each_member's_sign": {"agree": 1, "disagree": 0, "too_close_to_tell": 1}, "on_each_pair's_order": {"agree": 1, "disagree": 0}}, "LAK against HSE06": {"on_each_member's_sign": {"agree": 1, "disagree": 0, "too_close_to_tell": 1}, "on_each_pair's_order": {"agree": 1, "disagree": 0}, "mean_difference": 0.005, "mean_absolute_difference_as_percent_of_the_mean_size": 14.3, "mean_absolute_difference_in_changes_between_members_as_percent_of_their_mean_size": 14.3}, "r²SCAN against HSE06": {"on_each_member's_sign": {"agree": 1, "disagree": 0, "too_close_to_tell": 1}, "on_each_pair's_order": {"agree": 1, "disagree": 0}, "mean_difference": 0.005, "mean_absolute_difference_as_percent_of_the_mean_size": 14.3, "mean_absolute_difference_in_changes_between_members_as_percent_of_their_mean_size": 14.3}, "PBEsol against HSE06": {"on_each_member's_sign": {"agree": 1, "disagree": 0, "too_close_to_tell": 1}, "on_each_pair's_order": {"agree": 1, "disagree": 0}, "mean_difference": 0.0, "mean_absolute_difference_as_percent_of_the_mean_size": 28.6, "mean_absolute_difference_in_changes_between_members_as_percent_of_their_mean_size": 28.6}}}]}